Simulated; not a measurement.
{"formula": "Hf2VAuC", "space_group": "P4/mmm", "property": "magnetocrystalline anisotropy and orbital moments", "method": {"name": "r²SCAN with spin–orbit coupling, in the projected form, by second variation, summed by tetrahedra", "program": "dft", "known_error": "On 20 ferromagnetic metals in our tests, given their measured structures and orders, it had the measured easy direction for 16 and the anisotropy constant within a factor of two for 10, but another order can reverse its sign. r²SCAN has no unique form for spins that can tilt. On 60 random magnets with small cells, in the DFT code but with smearing, older PAW data and coarser k-meshes, the spin–orbit part in its multicollinear form, which we trust less, differed from the projected form's by a median of 21%, and had the other sign for 6. In the projected form, second variation came within 10% of self-consistent runs for 56 of the 58 of those that had both."}, "notes": ["With so heavy an element, second variation can be a third off a self-consistent result.", "The anisotropy is for 0 K, and includes the dipolar energy. We haven't tested the orbital moments against measurements.", "The remaining notes are on the crystal's structure and ground state.", "r²SCAN can give a metal moments that are too large, or that the real one lacks, and can choose the wrong order."], "structure": {"cell": {"a": 4.462, "c": 4.025}, "sites": [["Hf", "2e", 0, 0.5, 0.5], ["V", "1a", 0, 0, 0], ["Au", "1c", 0.5, 0.5, 0], ["C", "1b", 0, 0, 0.5]], "relaxed_in": "r²SCAN", "starting_structure": "a calculated one from the Alexandria database"}, "values": {"anisotropy_constant_MJ_per_m3": 0.15, "anisotropy_energy_meV_per_magnetic_atom": 0.077, "easy_axis": "b", "hard_axis": "a", "direction_is_clear_of_the_k_point_error": true, "orbital_moments_μB": {"spins along b": {"V": -0.063}, "spins along c": {"V": -0.065}}}, "ground_state": {"method": "r²SCAN", "program": "dft", "energy_above_hull_meV_per_atom": 46, "magnetic_order": "antiferromagnetic"}, "notes_on_the_results": {"notes": ["In the calculated order, spins are opposed in all of the V–V pairs at 4.03 Å and in half at 4.46 Å. The real crystal's pattern can be another.", "Spin–orbit coupling is added to the collinear state by second variation. In r²SCAN the spin moments within atomic spheres are V ±1.19 μB.", "The easiest direction is b. Spins along c cost 0.077 meV per magnetic atom more, and along a, the hardest, 0.317. The barrier between the first two is K = 0.153 MJ/m³, to within about 0.033 from the k-points and how they are summed. The order has less symmetry than the crystal, and this is for the domain whose spins are reversed by the shortest step along b and kept by that along a.", "In meV per magnetic atom, the energy along c less that along b is made of +0.087 from spin–orbit coupling in second variation with smearing, −0.011 from removing the smearing and +0.001 from the dipolar fields between the atoms (without a sample's shape). Half the change in each element's spin–orbit energy is Hf +0.177, V −0.074, Au −0.026, C −0.001. That splits what two elements cause together equally between them, and would add up to the first part if second order were exact.", "Orbital moments are means over a site's atoms, projected on orthogonalised (Löwdin) atomic orbitals, in second variation, and positive where parallel to the atom's spin.", "The dipolar part is summed over the spin density of the run without spin–orbit coupling. It leaves out each atom's field on itself, taking an atom to be all the points that lie nearest to it. With touching spheres as the atoms, it would be +0.010 meV per magnetic atom, in place of +0.001.", "In its projected form, r²SCAN sees the spin density only along the direction that is being tested, so a tilt of the spins away from that direction has no exchange field.", "The finest k-mesh has 1,728 points. The directions' energies are summed on it by tetrahedra, which have no smearing but converge more slowly with the k-mesh. The density, the spin and orbital moments and the elements' shares have a Gaussian smearing of 0.1 eV. The PAW data and the cutoff, of 462 eV, are the defaults of the DFT code."]}, "run_times": {"this_property": ["r²SCAN single point (10 atoms, 216 k-points, spin-polarised): 83 s on 4 vCPUs (Intel Xeon).", "NumPy and SciPy, dipolar sum over the spin density: 13 s on 4 vCPUs (Intel Xeon).", "r²SCAN single point with force-theorem magnetic anisotropy, continued from the converged state (10 atoms, 216 k-points, 1,728-point k-mesh for the non-self-consistent bands, spin-polarised): 11 min on 4 vCPUs (Intel Xeon).", "Together these used 52 vCPU-minutes."]}}